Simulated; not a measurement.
{"formula": "Y3Mg2Ir2PtZn", "space_group": "Amm2", "property": "Mössbauer parameters", "of": {"nucleus": "193Ir"}, "method": {"name": "r²SCAN", "program": "dft", "known_error": "These runs use's own PAW data, which differ from the ground state's."}, "notes": ["Spin–orbit coupling is left out, which can move the gradients at and beside Ir and Pt. In our tests it moved some heavy elements' by next to nothing, and Bi's in Bi₂Se₃ by over half."], "structure": {"cell": {"a": 3.971, "b": 12.562, "c": 7.253}, "sites": [["Y", "2a", 0, 0, 0], ["Y", "4d", 0, 0.2017, 0.3671], ["Mg", "4e", 0.5, 0.1221, 0.7003], ["Ir", "4e", 0.5, 0.1667, 0.0763], ["Pt", "2a", 0, 0, 0.5708], ["Zn", "2b", 0.5, 0, 0.3234]], "relaxed_in": "r²SCAN", "starting_structure": "a calculated one from the Open Quantum Materials Database"}, "values": {"sites": {"Ir": {"isomer_shift_mm_per_s": 2.16, "quadrupole_splitting_mm_per_s": 2.87, "Vzz_1e21_V_per_m2": 17.9, "asymmetry": 0.5, "Vzz_axis": "along a"}}}, "ground_state": {"method": "r²SCAN", "program": "dft", "energy_above_hull_meV_per_atom": 4, "magnetic_order": "none"}, "notes_on_the_results": {"notes": ["The parameters are for atoms at rest. Velocities are for the γ ray of 73 keV. The splitting has the sign of eQVzz, for the ground level's tabulated quadrupole moment Q of +751 mb (Stone, IAEA, INDC(NDS)-0833, 2021).", "By Löwdin's projections in the DFT code, Ir's d orbitals hold 8.39 electrons, and dxy + dx²−y² − (dxz + dyz)/2 − dz² is +0.03, with z along the axis of Vzz. These counts move charge from anions to cations, so they compare only between sites with like neighbours, and to about 0.03 electron. A positive imbalance makes Vzz more positive, but uneven p orbitals, which aren't counted, often outweigh it.", "The isomer shift is against Ir metal, from the density at the nucleus by a straight line that is fitted to the measured shifts of 7 sites. So few sites make the known error itself unsure, and five of them are complex ions, which we calculated in salts of our own choice."]}, "run_times": {"this_property": ["r²SCAN single point with electric field gradients (9 atoms, 2,448 k-points): 3.1 min on 4 vCPUs (Intel Xeon).", "r²SCAN single point with electric field gradients on a coarser k-mesh as a check (9 atoms, 1,080 k-points): 70 s on 4 vCPUs (Intel Xeon).", "r²SCAN single point (9 atoms, 480 k-points): 52 s on 4 vCPUs (AMD EPYC).", "Together these used 21 vCPU-minutes."]}}